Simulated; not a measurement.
{"formula": "Y2CoF8", "space_group": "C2/m", "property": "surface energy and band edges", "of": {"face": "(0 0 1)", "termination": "half a plane of Co, with F at 0.88 Å beneath it as cut"}, "method": {"name": "r²SCAN+U (U = 2.3 eV on Co) on a slab, with HSE06 for the band edges that are marked so", "program": "dft", "known_error": "Magnets with a gap are untested, and on ten faces of other crystals ionisation energies were on average 0.8 eV too low in r²SCAN and 0.4 eV off in HSE06, and up to 1.7 and 1.1 too low. No slab in those tests had a U."}, "notes": ["The slab was started in the crystal's magnetic order, and no other was tried at the face.", "The band edges are the crystal's own, and leave out the face's states in the gap.", "The moments are sizes, for each element's outermost atoms, however deep those lie. Each is within a sphere whose radius is about 0.4 of its atom's shortest bond, so a change in that bond at the face changes the value by that alone.", "The cut leaves half of one plane on each side, and a face that ends in a whole plane can have very different values.", "The cut breaks 9.0 Co–F (1.94 to 2.06 Å) and 6.0 Y–F (2.54 Å) bonds per nm², for the two new faces together.", "The slab is bare and stoichiometric. A learned potential (PET-OMat) chose its cut and starting positions, from which r²SCAN+U relaxed it, with its middle held. A reconstruction may have been missed.", "The remaining notes are on the crystal's structure and ground state.", "In our tests on five chlorides and bromides, the gap in r²SCAN with a U was up to 1.5 eV too narrow. We have tested no fluoride, whose gap may be several eV too narrow.", "r²SCAN+U can choose the wrong magnetic order, or give one to a crystal that really has none."], "caution": "Some of these results are doubtful; see the notes after them.", "values": {"surface_energy_J_per_m2": 0.64, "ionisation_energy_eV": 7.51, "electron_affinity_eV": 3.67, "ionisation_energy_hse06_eV": 8.05, "electron_affinity_hse06_eV": 3.04, "gap_at_face_eV": 2.77, "empty_surface_states_below_conduction_bottom_eV": 1.06, "tensile_surface_stress_averaged_over_directions_N_per_m": 0.4, "outer_atoms_move_out_from_slab_middle_A": {"Co": -1.11}, "moment_within_spheres_of_topmost_atoms_μB": {"Co": 2.52}, "their_moment_within_spheres_in_the_crystal_μB": {"Co": 2.6}}, "structure": {"cell": {"a": 9.498, "b": 7.041, "c": 4.569, "beta": 108.36}, "sites": [["Y", "4i", 0.3248, 0, 0.6161], ["Co", "2a", 0, 0, 0], ["F", "4i", 0.1326, 0, 0.7529], ["F", "4i", 0.4213, 0, 0.2024], ["F", "8j", 0.1504, 0.1927, 0.2656]], "relaxed_in": "r²SCAN+U (U = 2.3 eV on Co)", "starting_structure": "a calculated one from the Alexandria database", "slab": {"atoms": 110, "thickness_A": 21.7, "surface_cell": {"a": 5.91, "b": 11.58, "gamma": 102.3}}}, "ground_state": {"method": "r²SCAN+U", "program": "dft", "energy_above_hull_meV_per_atom": 52, "magnetic_order": "ferromagnetic", "kind_of_order_is_decided_in_this_method": false}, "notes_on_the_results": {"notes": ["Relaxing forms new Co–F bonds of 2.05 Å in place of severed ones.", "It moves F atoms by up to 1.2 Å, so the values are of a face that has rearranged, and may no longer end as it was cut.", "In HSE06 the crystal and the slab may have their open shells in different states, so its band edges are less sure.", "In the slab's middle, the orbitals that have a U started from the crystal's own filling. Near its faces they went on from a thinner slab's, which had started from that too. The free atoms were slightly shaken. Some or all of the outer Co ions ended in another filling than the crystal's. The outer ions' other fillings weren't searched, and one may lie lower.", "Another cut of this face gives 0.73 J/m², as the mean of its two sides.", "The remaining notes are on the crystal's structure and ground state.", "The magnetic order is undecided, since the lowest states are too close to rank with confidence.", "The gap depends on the order: in r²SCAN+U and on the same k-points, another state, with opposed spins and no net moment, has a gap that is 0.06 eV wider."]}, "run_times": {"this_property": ["The learned potential PET-OMat, first guess at the structure, which DFT may not use (11 atoms): 8 s on 4 vCPUs (Intel Xeon).", "The learned potential PET-OMat, screening and relaxations of candidate slabs, 3 runs (at most 96 atoms): from 64 s (1 face) to 8.5 min (14 faces) on 16 vCPUs, summing to 11 min.", "r²SCAN+U relaxation in a fixed cell, 12 runs (spin-polarised): from 21 s (11 atoms, 96 k-points, 5 steps) to 8.8 min (110 atoms, 6 k-points, cell with vacuum, 7 steps) on 16 vCPUs, summing to 30 min.", "r²SCAN+U single point, 3 runs (11 atoms, spin-polarised): from 15 s (96 k-points) to 40 s (112 k-points) on 4 vCPUs, summing to 72 s.", "r²SCAN+U single point, 14 runs (spin-polarised): from 11 s (33 atoms, 6 k-points, cell with vacuum) to 3.6 min (55 atoms, 16 k-points, cell with vacuum) on 16 vCPUs, summing to 16 min.", "r²SCAN+U single point with band energies, 4 runs (spin-polarised, cell with vacuum): from 2.2 min (55 atoms, 16 k-points, bands at 29 k-points) to 7.5 min (110 atoms, 8 k-points, bands at 22 k-points) on 16 vCPUs (AMD EPYC), summing to 15 min.", "r²SCAN+U single point with band energies, 2 runs (11 atoms, bands at 1 k-point, spin-polarised): 9 s (60 k-points) and 16 s (36 k-points) on 4 vCPUs (Intel Xeon).", "HSE06 single point with band energies (11 atoms, 36 k-points, bands at 2 k-points, spin-polarised): 17 s on 16 vCPUs (AMD EPYC).", "HSE06 single point, 3 runs (spin-polarised, cell with vacuum): from 42 min (33 atoms, 9 k-points) to 55 min (44 atoms, 6 k-points) on 16 vCPUs (AMD EPYC), summing to 2.4 h.", "HSE06 single point (66 atoms, 6 k-points, spin-polarised, cell with vacuum): 3.2 h on 32 vCPUs (Intel Xeon).", "Together these used 160 vCPU-hours.", "These runs were for 4 cuts of its faces together."]}}